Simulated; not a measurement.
{"formula": "LiScO2", "space_group": "I4_1/amd", "property": "lattice thermal conductivity", "of": {"temperature_K": 300}, "method": {"name": "the phonons' Boltzmann equation with three-phonon, four-phonon and isotope scattering, and wave-like tunnelling between branches, on forces from r²SCAN", "program": "The DFT code, phono3py 4.13 and FourPhonon 1.3, with our own scripts for the force constants", "known_error": "In our test of r²SCAN near 300 K on 7 crystals with such strongly damped phonons, it was typically a factor of 1.4 from the measured value, and mostly too low."}, "notes": ["The crystal is taken as perfectly ordered, and any mixing of its elements on one kind of site, as in a solid solution, would usually lower the conductivity, and greatly if their masses differ widely.", "The conductivity is a mean over directions, for the perfect lattice as it is at 0 K, whether or not that survives to this temperature.", "The force constants were fitted to the forces in 90 randomly displaced supercells, with Born charges found by perturbation theory with r²SCAN.", "The strongest bonds set the cubic forces' share, which says little of a loosely held atom.", "The carriers' medians are weighted by the heat that each mode carries, and that of the free path needn't be the product of the other two. These medians follow whichever modes still carry the heat, so more scattering can raise them.", "Branches are counted from the lowest at each wavevector.", "The phonons' mesh has 1,210 wavevectors, and a listed mode's share of the heat is that of all its equivalent wavevectors together. The modes nearest Γ also stand for the longer waves that the mesh misses, so their shares, and those of the lowest frequencies, depend on the mesh. The four-phonon rates are sampled at random, so the lifetime and share of a mode that is scattered mostly that way can be far off.", "Tunnelling between branches is in the conductivity, and is left out of the shares of the heat and of the medians.", "Wavevectors q are in the reciprocal axes of the conventional cell.", "The remaining notes are on the crystal's structure and ground state.", "The gap in r²SCAN is typically 20 to 30% too narrow, by our tests."], "caution": "Some of these results are doubtful; see the notes after them.", "structure": {"origin_choice": 2, "cell": {"a": 4.18, "c": 9.277}, "sites": [["Li", "4a", 0, 0.75, 0.125], ["Sc", "4b", 0, 0.25, 0.375], ["O", "8e", 0, 0.25, 0.1461]], "relaxed_in": "r²SCAN", "starting_structure": "a calculated one from the Materials Project"}, "values": {"conductivity_W_per_m_K": 5.7, "conductivity_by_axis_W_per_m_K": {"a": 5.6, "b": 5.6, "c": 5.7}, "isotopically_pure_conductivity_W_per_m_K": 5.7, "conductivity_in_100_nm_grains_W_per_m_K": 3.9, "conductivity_by_axis_within_one_100_nm_grain_W_per_m_K": {"a": 4.0, "b": 4.0, "c": 3.6}, "frequency_below_which_heat_is_carried_in_100_nm_grains_cm-1": {"50%": 132, "90%": 446}, "percent_of_heat_by_the_lowest_three_branches_in_100_nm_grains": 59, "lattice_thermal_diffusivity_mm2_per_s": 1.8, "isochoric_heat_capacity_MJ_per_m3_K": 3.14, "heat_carriers": {"median_free_path_nm": 37, "median_speed_km_per_s": 5.2, "median_lifetime_ps": 4.8, "percent_of_heat_capacity_that_carries_half_the_heat": 0.31}, "frequency_below_which_heat_is_carried_cm-1": {"50%": 88, "90%": 375}, "percent_of_heat_by_frequency_cm-1": {"0 to 50": 24, "50 to 100": 34, "100 to 150": 11, "150 to 200": 6, "200 to 250": 7, "250 to 300": 5, "300 to 350": 2, "350 to 400": 2, "400 to 450": 3, "450 to 500": 4, "over 500": 3}, "percent_of_heat_by_branch": {"1": 12, "2": 46, "3": 15, "4": 2, "5": 5, "6": 3, "7 to 24": 17}, "modes_that_carry_the_most_heat": [{"branch": 2, "at": "q = (1/11, 0, 0)", "equivalent_wavevectors": 4, "frequency_cm-1": 42, "speed_km_per_s": 5.7, "lifetime_ps": 51, "percent_of_heat": 10.4}, {"branch": 2, "at": "q = (1/11, 0, 1/5)", "equivalent_wavevectors": 8, "frequency_cm-1": 58, "speed_km_per_s": 5.5, "lifetime_ps": 25, "percent_of_heat": 8.1}, {"branch": 1, "at": "q = (0, 0, 1/5)", "equivalent_wavevectors": 2, "frequency_cm-1": 40, "speed_km_per_s": 5.4, "lifetime_ps": 57, "percent_of_heat": 5.2}, {"branch": 2, "at": "q = (0, 0, 1/5)", "equivalent_wavevectors": 2, "frequency_cm-1": 40, "speed_km_per_s": 5.4, "lifetime_ps": 57, "percent_of_heat": 5.2}, {"branch": 2, "at": "q = (2/11, 0, 1/5)", "equivalent_wavevectors": 8, "frequency_cm-1": 91, "speed_km_per_s": 5.2, "lifetime_ps": 16, "percent_of_heat": 3.6}, {"branch": 2, "at": "q = (1/11, 1/11, 0)", "equivalent_wavevectors": 4, "frequency_cm-1": 54, "speed_km_per_s": 5.2, "lifetime_ps": 23, "percent_of_heat": 3.3}, {"branch": 2, "at": "q = (2/11, 0, 0)", "equivalent_wavevectors": 4, "frequency_cm-1": 82, "speed_km_per_s": 5.3, "lifetime_ps": 26, "percent_of_heat": 3.2}, {"branch": 3, "at": "q = (1/11, 1/11, 1/5)", "equivalent_wavevectors": 8, "frequency_cm-1": 114, "speed_km_per_s": 8.8, "lifetime_ps": 3.5, "percent_of_heat": 2.5}], "heat_capacity_weighted_anharmonic_linewidth_percent_of_frequency": 6.5, "that_linewidth_without_four_phonon_scattering_percent": 2.5, "cubic_forces_at_classical_thermal_displacements_percent_of_harmonic": 14, "four_phonon_percent_of_heat_carrying_phonons_scattering": 30, "tunnelling_percent_of_conductivity": 12}, "ground_state": {"method": "r²SCAN", "program": "dft", "energy_above_hull_meV_per_atom": 0, "magnetic_order": "none"}, "notes_on_the_results": {"notes": ["The conductivity would be 93% higher without four-phonon scattering, and 1% higher in the relaxation-time approximation. The rise without four-phonon scattering is more than those collisions' share suggests, partly since it rests on modes with little other scattering, which are sampled coarsely.", "Our own correction for the longest sound waves, which phono3py's mesh samples poorly, gives 15% of the conductivity.", "The grains' walls are taken to scatter every phonon. The conductivity in grains includes 0.67 W/(m K) of tunnelling, which was calculated again with the walls' scattering added to the modes' widths. The values by axis within one grain include tunnelling.", "Tunnelling isn't calculated again for the mean values without four-phonon scattering and with one isotope of each element, but is held at 0.67 W/(m K).", "By the fitted force constants, the lowest optical mode at Γ is 150 cm⁻¹, moving the atoms mostly along c, with 85% of its kinetic energy on Li and 15% on O; and the lowest mode of the waves that double the cell, at q = (1/2, 0, 1/2), is 110 cm⁻¹, moving the atoms mostly along c, with 40% of its kinetic energy on Sc, 37% on Li and 23% on O. A mode can be low because its atoms are heavy, so these shares needn't show which atom is held most loosely.", "At 300 K its phonons are strongly damped. Heat then also shifts their frequencies, which is left out, and can change the value by a third or more.", "A separate calculation of its harmonic spectrum, by frozen waves, found no imaginary mode at its own wavevectors.", "The remaining notes are on the crystal's structure and ground state.", "Learned potentials relaxed some other structures of this formula and put them higher, and DFT didn't calculate them, so one may still be lower."]}, "run_times": {"this_property": ["Drawing of randomly displaced supercells: 1 s on 4 vCPUs (AMD EPYC).", "r²SCAN single point, 94 runs: from 4 s (24 atoms, 12 k-points) to 56 s (40 atoms, 9 k-points) on 4 vCPUs, summing to 17 min.", "r²SCAN DFPT permittivity and Born charges with their ground state (8 atoms, 128 k-points, further k-points of its own for the field's response): 12 s on 4 vCPUs (Intel Xeon Platinum 8259CL).", "phono3py and FourPhonon, phonon Boltzmann transport with three-phonon scattering and randomly sampled four-phonon processes, after a fit of force constants to given forces (8 atoms, 1,210 three-phonon q-points): 3.5 min on 16 vCPUs (AMD EPYC).", "Together these used 2.1 vCPU-hours."]}}